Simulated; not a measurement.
{"formula": "RbCdPuS3", "space_group": "P2_1/m", "property": "Bader charges", "method": {"name": "r²SCAN+rVV10, with Bader's analysis of the density", "program": "our DFT code", "known_error": "In our tests on over 100 crystals, our DFT code's and VASP's mean charges of an element differed by 0.01 e in the median, and by about 0.3 e at most, in perchlorates, where our DFT code's match a calculation with all the electrons."}, "notes": ["Sites are numbered by element in the order of the structure's list, and are given only where an element's atoms differ by 0.05 e or more.", "A Bader charge is not an oxidation state: in a salt it's usually smaller, and in an alloy it also counts how the atoms share the space.", "Our own script averages the atoms' charges, and gives any maximum of the density on a bond between two like atoms of a non-metal or metalloid to those atoms.", "The values leave out spin–orbit coupling.", "The remaining notes are on the crystal's structure and ground state.", "A partly filled 5f shell has several states in r²SCAN, and a calculation can end in one that is up to 0.1 eV per atom above the lowest, with another gap and another ranking of the magnetic orders.", "r²SCAN puts the filled 5f levels of plutonium too high and the empty ones too low, so the real gap may be much wider than r²SCAN's.", "r²SCAN+rVV10 can choose the wrong magnetic order, or give one to a crystal that really has none."], "caution": "The crystal's structure or ground state is in some doubt; see the notes after the results.", "values": {"mean_charges_e": {"Rb": 0.83, "Cd": 0.8, "Pu": 1.81, "S": -1.15}, "charges_of_unlike_sites_e": {"S1": -1.15, "S2": -1.26, "S3": -1.03}, "mean_basin_volumes_Å3": {"Rb": 28.4, "Cd": 18.7, "Pu": 20.8, "S": 33.0}}, "structure": {"cell": {"a": 8.76, "b": 4.228, "c": 9.751, "beta": 106.38}, "sites": [["Rb", "2e", 0.2126, 0.25, 0.2377], ["Cd", "2e", 0.0893, 0.25, 0.6116], ["Pu", "2e", 0.6715, 0.25, 0.1383], ["S", "2e", 0.1154, 0.25, 0.8707], ["S", "2e", 0.5324, 0.25, 0.8491], ["S", "2e", 0.7865, 0.25, 0.46]], "relaxed_in": "r²SCAN+rVV10", "starting_structure": "a calculated one from the Alexandria database"}, "ground_state": {"method": "r²SCAN+rVV10", "program": "our DFT code", "energy_above_hull_meV_per_atom": 62, "magnetic_order": "ferromagnetic", "kind_of_order_is_decided_in_this_method": false}, "notes_on_the_results": {"notes": ["The basins leave out 4% of the cell, where the density is under 0.001 electrons per bohr³.", "The remaining notes are on the crystal's structure and ground state.", "The ground state's moments on plutonium are the spins alone, without the orbital moments that spin–orbit coupling brings. The real moments on plutonium, and their order, may be quite different, or they may vanish.", "The magnetic order is undecided, since the lowest states are too close to rank with confidence."]}, "run_times": {"this_property": ["Our DFT code, r²SCAN+rVV10 single point with Bader charges (12 atoms, 120 k-points, spin-polarised): 71 s on 16 vCPUs (Intel Xeon)."]}}